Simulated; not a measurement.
{"formula": "Rb3Tm3ThTe8", "space_group": "R-3m", "property": "refractive index and optical absorption", "method": {"name": "r²SCAN+rVV10 by independent particles, moved to HSE06's gap, without excitons, local fields, phonons or spin–orbit coupling", "program": "our DFT code", "known_error": "We have no test with 4f electrons held in the core, and in our tests on 54 other crystals with direct gaps over 1.2 eV, it missed the refractive index measured below the gap by 3% on average."}, "notes": ["If p, d or f levels of Te form a band edge, spin–orbit coupling mixes them, which can brighten a weak or forbidden transition, though not one that parity forbids, and can shrink the spread between polarisations. The 4f electrons of Tm are held in the core, so every transition from or to them is missing, and the real crystal can absorb light below these onsets.", "The onsets share the error of HSE06's gap. In our tests on six semiconductors with 4f electrons in the core, HSE06's gap was narrower than the measured one, mostly an edge of absorption, by 0.35 eV on average and by up to 0.6.", "The remaining notes are on the crystal's structure and ground state.", "Tm is calculated as trivalent, with its 4f electrons held in the core, so their moment and levels are left out. Its PAW file is pslibrary's, regenerated with an added f projector that was set by agreement with VASP.", "Tm's empty 4f level may really lie below the conduction band, and narrow the gap.", "The gap in r²SCAN+rVV10 is typically 20 to 30% too narrow, by our tests.", "With spin–orbit coupling a gap in r²SCAN+rVV10 is usually too narrow, so it needn't be nearer the real one than the gap without.", "The ground state's values with spin–orbit coupling are our DFT code's without it, plus the changes that VASP finds in r²SCAN, since our DFT code can't add it with our PAW files that hold 4f electrons in the core."], "caution": "Some of these results are doubtful; see the notes after them.", "values": {"refractive_index_at_long_wavelengths": 2.5, "electronic_permittivity": 6.23, "refractive_index_at_589_nm": 2.84, "refractive_index_at_589_nm_by_polarisation": {"across c": 2.96, "along c": 2.56}, "birefringence_at_long_wavelengths": 0.209, "birefringence_at_589_nm": 0.405, "abbe_number": null, "onset_of_direct_absorption_at_1_per_μm_eV": 2.58, "onset_above_band_gap_eV": 0.68, "onset_of_direct_absorption_at_10_per_μm_eV": 2.78, "direct_absorption_at_589_nm_per_μm": 0.14, "efficiency_of_an_ideal_solar_cell_0.5_μm_thick_by_direct_absorption_percent": 11.4}, "structure": {"cell": {"a": 8.824, "c": 25.585}, "sites": [["Rb", "9d", 0.5, 0, 0.5], ["Tm", "9e", 0.5, 0, 0], ["Th", "3a", 0, 0, 0], ["Te", "6c", 0, 0, 0.2674], ["Te", "18h", 0.1617, 0.8383, 0.599]], "relaxed_in": "r²SCAN+rVV10", "starting_structure": "a calculated one from the Alexandria database"}, "ground_state": {"method": "r²SCAN+rVV10", "program": "our DFT code", "energy_above_hull_meV_per_atom": 6, "magnetic_order_without_4f_moments": "none"}, "notes_on_the_results": {"notes": ["Every transition is moved up by 0.31 eV, which makes the least direct gap 1.91 eV, as in HSE06. That is also its band gap.", "The transition across r²SCAN+rVV10's least direct gap, at Γ, is forbidden or nearly so: its Kane energy 2|p|²/m is under 0.01 eV. The first transition at that point whose mean Kane energy is 1 eV or more lies 0.75 eV higher.", "Direct absorption that is under 1 per μm, but can still matter in a thick piece, begins at the least direct gap of 1.91 eV.", "Some polarisation reaches 1 per μm at 2.54 eV, and at 2.77 eV all of them do, a spread of 0.23 eV. By axis, it is first reached at 2.54 eV across c and 2.77 eV along c.", "Up to 9 eV, the mean ε₂, smoothed by 0.1 eV, has peaks of 9.2 at 3.0 eV, 8.1 at 5.7 eV and 7.8 at 6.5 eV.", "Light of 589 nm lies above the direct gap, so the index there is the real part of a complex one, which we haven't tested and which can change fast with the wavelength. The mean index rises by 0.4662 from 656 to 486 nm, for an Abbe number of 3.9, which doesn't count, since the crystal absorbs at or near those wavelengths.", "Sunlight (AM1.5G) offers 16.8 mA/cm² above the band gap of 1.91 eV, of which a film 500 nm thick on a mirror, with no reflection at its front, absorbs 7.8. With only the radiative loss of a perfect absorber with that gap, a film's efficiency would be 11.4%.", "Spin–orbit coupling, which is left out, narrows the least direct gap by an estimated 0.29 eV, and may move the onsets by as much. The absorption at 589 nm could then be much stronger.", "The remaining notes are on the crystal's structure and ground state.", "The ground state's band edges weren't searched for again with spin–orbit coupling, so its gap with that may be too wide."]}, "run_times": {"this_property": ["Our DFT code, HSE06 single point with band energies (15 atoms, 16 k-points, bands at 2 k-points): 2.0 min on 16 vCPUs (Intel Xeon).", "Our DFT code, r²SCAN+rVV10 single point with independent-particle optics (15 atoms, 50 k-points, 224 bands, k·p interpolation between the k-points): 2.8 min on 4 vCPUs (Intel Xeon).", "Our DFT code, r²SCAN+rVV10 single point with independent-particle optics (15 atoms, 50 k-points, 1 k-point for the optics, 59 empty bands): 83 s on 4 vCPUs (Intel Xeon).", "Together these used 50 vCPU-minutes."]}}